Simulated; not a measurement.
{"formula": "V3O5F", "space_group": "Amm2", "property": "electric field gradients and quadrupole couplings", "method": {"name": "r²SCAN+U (U = 1 eV on V)", "program": "dft", "known_error": "In our tests on 74 crystals, none a known magnet or with a U, 83 quadrupole couplings lay typically 10% from the measured ones, but small ones can be far off, and in four salts with nearly degenerate d orbitals Fe's Mössbauer splittings were mostly 1.6 to 3 times too large."}, "notes": ["The gradients are for atoms at rest. Vzz is the tensor's principal value of largest size. A coupling is the size of eQVzz/h, for the isotope's tabulated quadrupole moment Q (Stone, IAEA, INDC(NDS)-0833, 2021). A site's number counts its element's sites in the structure's order.", "The gradients are those of the magnetic state, whose order, uneven filling of the orbitals or slight distortion can give a site a gradient or an asymmetry that the structure's symmetry forbids. Where it makes a site's atoms differ, the largest is given. An NQR line leaves out the hyperfine field of that order, which would split it.", "The remaining notes are on the crystal's structure and ground state.", "In our tests on oxides, the gap in r²SCAN with a U missed measured ones by 0.5 eV on average, and was about as often too wide as too narrow.", "r²SCAN+U can choose the wrong magnetic order, or give one to a crystal that really has none."], "caution": "Some of these results are doubtful; see the notes after them.", "values": {"sites": {"V1": {"Vzz_1e21_V_per_m2": -8.27, "asymmetry": 0.27, "Vzz_axis": "along a", "isotope": "51V", "quadrupole_coupling_size_MHz": 10.4, "highest_NQR_line_MHz": 2.21}, "V2": {"Vzz_1e21_V_per_m2": 8.28, "asymmetry": 0.15, "Vzz_axis": "along c", "isotope": "51V", "quadrupole_coupling_size_MHz": 10.4, "highest_NQR_line_MHz": 2.23}, "V3": {"Vzz_1e21_V_per_m2": -2.04, "asymmetry": 0.59, "Vzz_axis": "towards a neighbouring O", "isotope": "51V", "quadrupole_coupling_size_MHz": 2.57, "highest_NQR_line_MHz": 0.53}, "V4": {"Vzz_1e21_V_per_m2": 10.9, "asymmetry": 0.11, "Vzz_axis": "along c (towards a neighbouring O)", "isotope": "51V", "quadrupole_coupling_size_MHz": 13.8, "highest_NQR_line_MHz": 2.95}, "O1": {"Vzz_1e21_V_per_m2": 2.04, "asymmetry": 0.97, "isotope": "17O", "quadrupole_coupling_size_MHz": 1.26, "highest_NQR_line_MHz": 0.336}, "O2": {"Vzz_1e21_V_per_m2": -2.29, "asymmetry": 0.59, "isotope": "17O", "quadrupole_coupling_size_MHz": 1.41, "highest_NQR_line_MHz": 0.4}, "O3": {"Vzz_1e21_V_per_m2": -2.57, "asymmetry": 0.43, "isotope": "17O", "quadrupole_coupling_size_MHz": 1.59, "highest_NQR_line_MHz": 0.461}, "O4": {"Vzz_1e21_V_per_m2": -1.46, "asymmetry": 0.35, "isotope": "17O", "quadrupole_coupling_size_MHz": 0.904, "highest_NQR_line_MHz": 0.265}, "O5": {"Vzz_1e21_V_per_m2": -2.38, "asymmetry": 0.37, "isotope": "17O", "quadrupole_coupling_size_MHz": 1.47, "highest_NQR_line_MHz": 0.431}, "F": {"Vzz_1e21_V_per_m2": -8.09, "asymmetry": 0.36}}}, "structure": {"cell": {"a": 9.064, "b": 6.232, "c": 6.53}, "sites": [["V", "2a", 0, 0, 0], ["V", "2b", 0.5, 0, 0.4973], ["V", "4c", 0.1551, 0, 0.4984], ["V", "4c", 0.3358, 0, 0.9572], ["O", "2a", 0, 0, 0.303], ["O", "2a", 0, 0, 0.6904], ["O", "4c", 0.3342, 0, 0.6921], ["O", "4e", 0.5, 0.1939, 0.9954], ["O", "8f", 0.1755, 0.2044, 0.9957], ["F", "4c", 0.3325, 0, 0.2911]], "relaxed_in": "r²SCAN+U (U = 1 eV on V)", "starting_structure": "a calculated one from the Alexandria database"}, "ground_state": {"method": "r²SCAN+U", "program": "dft", "energy_above_hull_meV_per_atom": 6, "magnetic_order": "ferromagnetic"}, "notes_on_the_results": {"notes": ["By Löwdin's projections, V1's d orbitals hold 3.19 electrons, and dxy + dx²−y² − (dxz + dyz)/2 − dz² is −0.49, with z along the axis of Vzz; V2's d orbitals hold 3.20 electrons, and dxy + dx²−y² − (dxz + dyz)/2 − dz² is +0.24, with z along the axis of Vzz; V4's d orbitals hold 3.15 electrons, and dxy + dx²−y² − (dxz + dyz)/2 − dz² is +0.54, with z along the axis of Vzz. These counts move charge from anions to cations, so they compare only between sites with like neighbours, and to about 0.03 electron. A positive imbalance makes Vzz more positive, but uneven p orbitals, which aren't counted, often outweigh it.", "Where the asymmetry is near 1, Vzz's sign and axis say little.", "The remaining notes are on the crystal's structure and ground state.", "The crystal lies 6 meV per atom above another structure of this formula, one from the Materials Project in space group Pmn2_1.", "The electrons with a U may settle in several states, and this is the lowest that a search found in this cell."]}, "run_times": {"this_property": ["r²SCAN+U single point with electric field gradients (18 atoms, 192 k-points, spin-polarised): 36 s on 16 vCPUs (AMD EPYC).", "r²SCAN+U single point (18 atoms, 192 k-points, spin-polarised): 32 s on 16 vCPUs (AMD EPYC).", "Together these used 18 vCPU-minutes."]}}